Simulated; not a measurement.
{"material": "amorphous Hf₇₀Al₁₆Si₈Ba₆ oxide", "family": "amorphous high-κ oxides", "design": {"base": "Hf", "second": "Si", "second_percent": 8, "third": "Al", "third_percent": 16, "fourth": "Ba", "fourth_percent": 6, "nitrogen": 0}, "nominal_atomic_percent": {"Al": 5.59, "Ba": 2.1, "Hf": 24.48, "O": 65.03, "Si": 2.8}, "method": "One cell of this glass, which learned potentials quenched from the melt and DFT then relaxed. One cell's values scatter about the glass's. Springs kept the hot anions from pairing. So fast a quench leaves more disorder than a real glass has, and the composition may really crystallise or unmix. VASP then calculated the cells in r²SCAN+rVV10 at one k-point, without spin. A cell counts as relaxed if no force is over 0.15 eV/Å. A learned potential proposes how the ions follow a strain or a field, and directions in which it slides are pinned. That can leave one cell's modulus a fifth too high. The moduli are Voigt's averages, an upper bound. Neighbours are counted within 1.32 times the cation's usual distance to its three nearest anions, and their means are over the cations. The mean bond length averages each kind of bond's median. The formation energy is from the elements' crystals and molecules, whose runs had their own cutoff and k-meshes, with no correction. The electrons' responses are plain r²SCAN's. The spectrum is of independent electrons on a finer mesh, with the empty bands raised by HSE06's shift. Tauc's line is fitted where α is 30,000 to 200,000 per cm, and no gap is given where it ends well below the cells' lowest transitions. The index is at 633 nm, from ε∞ in a finite field, with that spectrum's dispersion.", "check_against_measurements": {"summary": "Against measurements on dense films and bulk glasses of oxides and oxynitrides, this method's mean error, and its root-mean-square error in a change, were: density 1% low and 5% (45 cases); Young's modulus 18% low and 21% (29 cases); index 1% high and 3% (34 cases); dielectric constant κ 3% low and 37% (76 cases); Tauc gap 13% low and 23% (31 cases, and 1 with no value). Over amorphous materials of all sorts, they were 1% high and 2% for 50 bond lengths, and 1% high and 13% for 53 coordination numbers. No formation energy or thermal conductivity was compared.", "properties": {"density": {"bar": "met", "least_change_taken_as_resolved": "12%"}, "Young's modulus": {"bar": "missed, with an error in a change of 21% (23% among films), against a bar of 11% and 64% for predicting no change", "least_change_taken_as_resolved": "26%"}, "refractive index": {"bar": "missed, with an error in a change of 4.1% among films, against a bar of 3.5% and 19% for predicting no change", "least_change_taken_as_resolved": "7%"}, "dielectric constant κ": {"bar": "missed, with an error in a change of 37% (45% among films), against a bar of 15% and 90% for predicting no change", "least_change_taken_as_resolved": "57%"}, "Tauc gap": {"bar": "missed, with an error in a change of 23%, against a bar of 9% and 39% for predicting no change", "least_change_taken_as_resolved": "26%"}, "mean bond length": {"bar": "missed, with an error in a change of 2.7% among films, against a bar of 2% and 22% for predicting no change", "least_change_taken_as_resolved": "4%"}, "mean coordination number": {"bar": "missed, with an error in a change of 13% (15% among films), against a bar of 10% and 69% for predicting no change", "least_change_taken_as_resolved": "17%"}}}, "atoms_in_the_cell": {"Al": 4, "Ba": 3, "Hf": 24, "O": 63, "Si": 3}, "density_g_per_cm3": 7.96, "youngs_modulus_gpa": 138.354, "mean_coordination": 6.118, "mean_bond_length_angstrom": 2.137, "formation_energy_ev_per_atom": -3.606, "bulk_modulus_gpa": 122.919, "shear_modulus_gpa": 52.71, "failures": [], "structure_from_the_learned_potential": {"cubic_cell_side_angstrom": 10.738, "positions_angstrom": {"Al": [[4.925, 7.24, 8.532], [9.62, 8.645, 8.333], [9.566, 2.821, 8.453], [4.167, 7.387, 0.461]], "Ba": [[3.745, 4.037, 2.522], [7.749, 7.923, 0.364], [4.461, 10.683, 9.55]], "Hf": [[6.107, 5.48, 6.318], [3.141, 9.591, 2.197], [1.686, 7.023, 7.775], [0.858, 4.707, 10.23], [9.524, 1.656, 5.213], [9.343, 6.318, 5.577], [10.224, 9.895, 2.595], [1.688, 1.456, 0.738], [6.07, 7.878, 3.643], [3.9, 4.286, 9.455], [7.436, 0.81, 2.862], [2.12, 1.492, 4.687], [5.091, 0.025, 4.761], [7.823, 4.838, 3.03], [0.909, 8.831, 10.469], [7.054, 3.591, 0.202], [0.386, 9.371, 5.572], [1.702, 4.038, 6.58], [10.361, 3.217, 2.077], [3.153, 7.128, 4.809], [0.594, 6.729, 2.801], [0.751, 0.606, 7.988], [7.563, 0.76, 7.888], [8.776, 0.662, 10.692]], "O": [[7.662, 5.159, 5.01], [1.248, 10.191, 1.494], [0.679, 5.101, 1.468], [10.622, 8.071, 1.414], [0.161, 5.399, 6.388], [10.18, 1.144, 1.572], [4.644, 7.943, 2.093], [7.414, 5.33, 9.883], [3.321, 7.851, 8.354], [3.772, 5.738, 0.141], [8.079, 2.533, 9.476], [7.512, 7.991, 5.262], [9.639, 0.964, 8.82], [2.898, 8.618, 0.345], [8.858, 2.76, 3.526], [0.6, 2.654, 7.92], [9.812, 4.585, 8.962], [2.058, 8.335, 3.309], [9.971, 0.051, 6.532], [0.564, 0.123, 4.101], [8.436, 10.068, 1.595], [8.063, 9.308, 7.747], [6.273, 4.161, 2.054], [5.53, 3.645, 6.156], [8.602, 2.349, 6.875], [3.492, 0.638, 1.046], [1.532, 2.407, 2.605], [7.359, 6.755, 2.644], [2.241, 5.873, 3.568], [6.437, 10.291, 6.333], [7.134, 0.011, 9.683], [5.394, 7.927, 10.058], [9.709, 9.519, 10.051], [4.505, 8.761, 4.767], [5.771, 1.643, 7.835], [0.027, 2.906, 0.079], [1.637, 0.274, 9.752], [2.451, 3.323, 10.623], [0.693, 9.041, 8.294], [9.963, 7.934, 6.653], [4.063, 1.286, 5.955], [2.81, 3.334, 5.065], [0.455, 2.637, 5.321], [6.11, 1.58, 4.065], [5.249, 3.165, 10.281], [8.035, 5.695, 7.28], [8.807, 4.311, 1.335], [8.835, 0.095, 4.065], [1.876, 8.146, 6.007], [0.969, 6.894, 9.824], [6.248, 9.878, 3.194], [2.804, 5.845, 6.353], [7.43, 1.751, 1.111], [1.792, 0.224, 6.339], [5.969, 7.711, 7.207], [5.068, 5.515, 8.187], [3.484, 3.044, 7.763], [9.871, 5.608, 3.686], [10.273, 8.26, 4.038], [5.129, 6.272, 4.687], [9.128, 7.135, 9.117], [1.997, 5.013, 8.54], [3.4, 0.283, 3.648]], "Si": [[4.722, 2.454, 6.877], [7.033, 8.778, 6.602], [8.569, 5.67, 8.821]]}}, "structure_relaxed_by_dft": {"cubic_cell_side_angstrom": 10.714, "positions_angstrom": {"Al": [[4.901, 7.219, 8.512], [9.598, 8.638, 8.33], [9.552, 2.815, 8.431], [4.149, 7.358, 0.464]], "Ba": [[3.722, 4.032, 2.498], [7.729, 7.914, 0.358], [4.451, 10.637, 9.525]], "Hf": [[6.102, 5.482, 6.305], [3.135, 9.566, 2.199], [1.652, 6.991, 7.749], [0.852, 4.689, 10.201], [9.509, 1.634, 5.197], [9.322, 6.346, 5.533], [10.193, 9.86, 2.591], [1.691, 1.451, 0.731], [6.063, 7.863, 3.628], [3.891, 4.267, 9.419], [7.421, 0.809, 2.853], [2.111, 1.496, 4.656], [5.078, 0.034, 4.75], [7.804, 4.82, 3.022], [0.92, 8.814, 10.449], [7.029, 3.582, 0.197], [0.387, 9.344, 5.563], [1.703, 4.041, 6.552], [10.337, 3.206, 2.084], [3.15, 7.119, 4.803], [0.589, 6.7, 2.793], [0.759, 0.608, 7.968], [7.544, 0.766, 7.874], [8.773, 0.67, 10.668]], "O": [[7.655, 5.159, 4.995], [1.249, 10.17, 1.498], [0.679, 5.078, 1.466], [10.608, 8.054, 1.418], [0.186, 5.451, 6.374], [10.153, 1.127, 1.584], [4.616, 7.894, 2.103], [7.395, 5.321, 9.861], [3.298, 7.825, 8.335], [3.745, 5.713, 0.138], [8.064, 2.527, 9.446], [7.505, 7.97, 5.259], [9.633, 0.963, 8.802], [2.891, 8.593, 0.35], [8.83, 2.728, 3.514], [0.606, 2.659, 7.905], [9.79, 4.573, 8.94], [2.027, 8.332, 3.325], [9.953, 0.051, 6.527], [0.529, 0.135, 4.099], [8.415, 10.045, 1.596], [8.044, 9.291, 7.746], [6.245, 4.178, 2.031], [5.519, 3.649, 6.13], [8.596, 2.34, 6.859], [3.499, 0.626, 1.045], [1.538, 2.385, 2.608], [7.365, 6.749, 2.641], [2.238, 5.861, 3.563], [6.416, 10.269, 6.319], [7.123, 0.021, 9.671], [5.372, 7.909, 10.04], [9.693, 9.508, 10.039], [4.494, 8.75, 4.756], [5.754, 1.644, 7.807], [0.021, 2.873, 0.084], [1.647, 0.268, 9.733], [2.441, 3.305, 10.594], [0.691, 9.038, 8.281], [9.943, 7.935, 6.658], [4.043, 1.289, 5.927], [2.812, 3.333, 5.042], [0.452, 2.646, 5.305], [6.127, 1.587, 4.089], [5.231, 3.134, 10.243], [8.027, 5.707, 7.258], [8.787, 4.289, 1.327], [8.801, 0.062, 4.067], [1.868, 8.116, 6.001], [0.961, 6.872, 9.806], [6.206, 9.864, 3.162], [2.815, 5.826, 6.337], [7.424, 1.763, 1.107], [1.786, 0.209, 6.311], [5.951, 7.691, 7.193], [5.061, 5.496, 8.175], [3.464, 3.04, 7.732], [9.856, 5.553, 3.665], [10.227, 8.183, 4.053], [5.121, 6.269, 4.669], [9.124, 7.125, 9.108], [1.995, 4.999, 8.518], [3.387, 0.288, 3.63]], "Si": [[4.709, 2.456, 6.846], [7.018, 8.762, 6.597], [8.553, 5.666, 8.799]]}}, "run_times": ["melt and quench on the learned potential PET-MAD-S 1.6 (with VASP's single points, to correct its pressure), 6 runs (97 to 103 atoms): 7,712 to 9,700 s each on 4 vCPUs (AMD EPYC).", "r²SCAN+rVV10 relaxation in VASP, 6 runs (97 to 103 atoms): 252 to 819 s each on 16 vCPUs (AMD EPYC, Intel Xeon).", "r²SCAN response to a field in VASP, 4 runs (100 to 103 atoms): 930 to 2,330 s each on 16 vCPUs (AMD EPYC, Intel Xeon).", "r²SCAN+rVV10 force constants in VASP, 4 runs (100 to 103 atoms): 620 to 1,050 s each on 16 vCPUs (AMD EPYC, Intel Xeon).", "r²SCAN+rVV10 elastic constants in VASP, 6 runs (97 to 103 atoms): 810 to 1,367 s each on 16 vCPUs (AMD EPYC, Intel Xeon).", "HSE06 levels in VASP, 4 runs (100 to 103 atoms): 206 to 249 s each on 16 vCPUs (Intel Xeon).", "r²SCAN optical spectrum in VASP, 4 runs (100 to 103 atoms): 601 to 921 s each on 16 vCPUs (Intel Xeon)."]}